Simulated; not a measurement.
{"formula": "Y2Co3Ga", "space_group": "P6_3/mmc", "property": "Bader charges", "method": {"name": "r²SCAN, with Bader's analysis of the density", "program": "our DFT code", "known_error": "In our tests on over 100 crystals, our DFT code's and VASP's mean charges of an element differed by 0.01 e in the median, and by about 0.3 e at most, in perchlorates, where our DFT code's match a calculation with all the electrons."}, "notes": ["A Bader charge is not an oxidation state: in a salt it's usually smaller, and in an alloy it also counts how the atoms share the space.", "Our own script averages the atoms' charges, and gives any maximum of the density on a bond between two like atoms of a non-metal or metalloid to those atoms.", "Electrons between the atoms, as in an electride, count as an atom's unless the density has a maximum there.", "The remaining notes are on the crystal's structure and ground state.", "r²SCAN puts the magnetic metals Cr, Fe and Co too low in energy beside many of their compounds, so one that has been made can seem unstable, most of all where that element is among its competing phases.", "r²SCAN can give a metal moments that are too large, or that the real one lacks, and can choose the wrong order."], "structure": {"cell": {"a": 5.137, "c": 8.709}, "sites": [["Y", "4f", "1/3", "2/3", 0.0702], ["Co", "6h", 0.8275, 0.655, 0.25], ["Ga", "2a", 0, 0, 0]], "relaxed_in": "r²SCAN", "starting_structure": "a calculated one from the Alexandria database"}, "values": {"mean_charges_e": {"Y": 1.48, "Co": -0.69, "Ga": -0.88}, "mean_basin_volumes_Å3": {"Y": 15.0, "Co": 16.8, "Ga": 19.2}}, "ground_state": {"method": "r²SCAN", "program": "our DFT code", "energy_above_hull_meV_per_atom": 70, "magnetic_order": "ferromagnetic"}, "run_times": {"this_property": ["Our DFT code, r²SCAN single point with Bader charges (12 atoms, 600 k-points, spin-polarised): 30 s on 16 vCPUs (AMD EPYC)."]}}